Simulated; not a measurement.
{"formula": "NbCoNi2", "space_group": "Amm2", "property": "magnetocrystalline anisotropy and orbital moments", "method": {"name": "r²SCAN with spin–orbit coupling, in the projected form, by second variation, summed by tetrahedra, without the spins' canting", "program": "dft", "known_error": "On 20 ferromagnetic metals in our tests, given their measured structures and orders, it had the measured easy direction for 16 and the anisotropy constant within a factor of two for 10, but another order can reverse its sign. r²SCAN has no unique form for spins that can tilt. On 60 random magnets with small cells, in the DFT code but with smearing, older PAW data and coarser k-meshes, the spin–orbit part in its multicollinear form, which we trust less, differed from the projected form's by a median of 21%, and had the other sign for 6."}, "notes": ["The anisotropy is for 0 K, and includes the dipolar energy. We haven't tested the orbital moments against measurements.", "An element's sites are numbered as they come in the structure.", "The remaining notes are on the crystal's structure and ground state.", "r²SCAN puts the magnetic metals Cr, Fe and Co too low in energy beside many of their compounds, so one that has been made can seem unstable, most of all where that element is among its competing phases.", "r²SCAN can give a metal moments that are too large, or that the real one lacks, and can choose the wrong order."], "values": {"anisotropy_constant_MJ_per_m3": 0.054, "anisotropy_energy_meV_per_magnetic_atom": 0.016, "easy_axis": "b", "hard_axis": "c", "direction_is_clear_of_the_k_point_error": false, "orbital_moments_μB": {"spins along b": {"Co": 0.039, "Ni3": 0.012}, "spins along a": {"Co": 0.039, "Ni3": 0.013}}}, "structure": {"cell": {"a": 4.168, "b": 5.183, "c": 8.86}, "sites": [["Nb", "2a", 0, 0, 0], ["Nb", "2b", 0.5, 0, 0.3275], ["Co", "4d", 0, 0.2381, 0.7441], ["Ni", "2a", 0, 0, 0.5024], ["Ni", "2b", 0.5, 0, 0.8235], ["Ni", "4e", 0.5, 0.2392, 0.5835]], "relaxed_in": "r²SCAN", "starting_structure": "a guess, made by putting other elements into another crystal's structure, and relaxing or resizing it with learned potentials"}, "ground_state": {"method": "r²SCAN", "program": "dft", "energy_above_hull_meV_per_atom": 13, "magnetic_order": "antiferromagnetic"}, "notes_on_the_results": {"notes": ["In the calculated order, spins are opposed in all of the Co–Co pairs at 2.47 Å and in all at 2.72 Å. The real crystal's pattern can be another.", "Spin–orbit coupling is added to the collinear state by second variation. In r²SCAN the spin moments within atomic spheres are Co ±0.99, Ni3 ±0.21 μB.", "The easiest direction comes out as b. Spins along a cost 0.0162 meV per magnetic atom more, and along c, the hardest, 0.0312. The barrier between the first two is K = 0.054 MJ/m³, to within about 0.035 from the k-points and how they are summed. K is too near its error, so which direction is easier isn't settled.", "In meV per magnetic atom, the energy along a less that along b is made of +0.0282 from spin–orbit coupling in second variation with smearing, −0.0025 from removing the smearing and −0.0095 from the dipolar fields between the atoms (without a sample's shape). Half the change in each element's spin–orbit energy is Nb +0.0072, Co +0.0567, Ni −0.0351. That splits what two elements cause together equally between them, and would add up to the first part if second order were exact.", "Orbital moments are means over a site's atoms, projected on orthogonalised (Löwdin) atomic orbitals, in second variation, and positive where parallel to the atom's spin.", "The dipolar part is summed over the spin density of the run without spin–orbit coupling. It leaves out each atom's field on itself, taking an atom to be all the points that lie nearest to it. With touching spheres as the atoms, it would be −0.0092 meV per magnetic atom, in place of −0.0095.", "In its projected form, r²SCAN sees the spin density only along the direction that is being tested, so a tilt of the spins away from that direction has no exchange field. Symmetry lets the spins cant when they lie along some of these directions. The projected form leaves out the energy of that canting, which can exceed the whole anisotropy, and reverse its sign.", "The finest k-mesh has 4,096 points. The directions' energies are summed on it by tetrahedra, which have no smearing but converge more slowly with the k-mesh. The density, the spin and orbital moments and the elements' shares have a Gaussian smearing of 0.1 eV. The PAW data and the cutoff, of 561 eV, are the defaults of the DFT code."]}, "run_times": {"this_property": ["r²SCAN single point (8 atoms, 512 k-points, spin-polarised): 43 s on 8 vCPUs (Intel Xeon).", "NumPy and SciPy, dipolar sum over the spin density: 2 s on 8 vCPUs (Intel Xeon).", "r²SCAN single point with force-theorem magnetic anisotropy, continued from the converged state (8 atoms, 512 k-points, 4,096-point k-mesh for the non-self-consistent bands, spin-polarised): 7.0 min on 8 vCPUs (Intel Xeon).", "Together these used 62 vCPU-minutes."]}}